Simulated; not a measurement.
{"material": "amorphous SiO₂/largely crystalline HfO₂ with an oxide layer of 75% Ag and 25% C", "family": "dipole layers between amorphous silica and largely crystalline hafnia", "design": {"dopant": "C", "codopant": "Ag", "share": 75}, "added_cations_1e14_per_cm2": {"Ag": 5.44, "C": 1.81}, "method": "Learned potentials made this structure. NEP89 quenched the two films, and PET-MAD relaxed them, and then, with every mass set to 25 u, melted the middle of the stack at 5000 K, held it at 3200 K for 4.5 ps, cooled it to 1400 K in 9 ps and then to 100 K, and relaxed it. r²SCAN at 500 eV (PAW, Γ point, dipole correction) then relaxed it for up to 12 steps, towards 0.12 eV/Å. Atoms tagged 0 stayed where the potentials put them, and those tagged 2 moved as one body. The undoped stacks' and crystalline oxides' values were calculated beforehand in the DFT code, with the same PAW files. A threshold shift is the vacuum step of a blank, which is the same stack with a layer of HfO₂, less this stack's. In trials with C alone, no chain of bonds joined the silica to the hafnia in 12 of 16 cells. The shift of such a cell is that of two separate faces with the oxide between them, and not of a bonded gate stack. About half of the carbon was free CO₂.", "check_against_measurements": "This method missed its check: for six elements, differences between mean shifts were 0.32 V off, where 0.25 was allowed and predicting no change gives 0.44. That supports a large change's direction, and not its size. The other quantities are unchecked. No measured shift was compared for Ag. No measured shift was compared for C.", "limits": "There is no silicon channel, gate metal or fixed charge, and the layer was put at the interface by hand. The potentials have no explicit long-range electrostatics. PET-MAD's energies favour large dipoles more than r²SCAN's do, so it probably exaggerates differences between layers. The slab's free faces can set its gap. The melt's height is fixed by an assumed volume for each oxide, which the added thickness mostly repeats.", "note": "This is one small glass. Its step scatters from glass to glass by 0.6 to 1.2 V, depending on the layer, so only the mean of many is a prediction. A state's shares are as the DFT code divides it among the atoms, and another division would give other shares.", "zero_of_the_shifts": "The blank only adds HfO₂ to HfO₂, which should shift nothing, yet its vacuum step lies 0.26 ± 0.05 V from that of the stack with no layer, for an unknown cause. So the zero of these shifts is unsure by about that much, and those from the blank were mostly more negative than the measured ones.", "threshold_shift_of_all_cells_V": {"mean": -0.906, "standard_error": 0.093, "cells": 125, "mean_from_the_stack_with_no_layer": -0.631}, "r2SCAN": {"vacuum_step_hafnia_less_silica_eV": 0.241, "slab_gap_eV": 2.308, "highest_filled_state_shares": {"Si": 0.0, "O": 0.55, "Hf": 0.02, "Ag": 0.42, "C": 0.0}, "lowest_empty_state_shares": {"Si": 0.04, "O": 0.41, "Hf": 0.03, "Ag": 0.52, "C": 0.01}, "threshold_shift_V": -2.082, "largest_force_left_eV_per_angstrom": 0.109, "dopants": {"Ag": {"effective_coordination_number": 2.65, "oxygen_bond_angstrom": 2.223, "share_of_its_oxygens_on_Si": 0.25, "share_of_its_oxygens_on_Hf": 0.67}, "C": {"effective_coordination_number": 2.49, "oxygen_bond_angstrom": 1.226, "share_of_its_oxygens_on_Si": 0.0, "share_of_its_oxygens_on_Hf": 0.4}}, "Si_O_Si_bridges": 47, "oxygens_on_one_Si": 2, "O_O_bonds": 0}, "structure_from_the_learned_potentials": {"cell_angstrom": [10.5, 10.5, 29.0], "elements": "Si O O O O Si Si O O O Si O Si O O Si Si O Si Si O O O O O O O Si O O Si O O O O O O O Si O Si Si O O Si O Si O O O O Si O O O O Si O O O Si O O Si O O Si O O Si Si Si O O O O Hf O O Hf Hf O O O O O Hf O O O O O Hf O O O Hf O O O O O O Hf O O Hf Hf Hf O O O O O Hf O O Hf Hf Hf O O Hf O O Hf O O O O Hf Hf O O Hf O Hf O Hf Hf O Hf Hf O Ag Ag O Ag C O O C Ag O O Ag O O Ag", "tags": "111110100100100011010101010011010011110010011010100100100001111001011011112111211211121112121122212211112122121221111112222221212122112222122222111111111111111", "positions_angstrom": [[8.406, 2.698, 12.682], [6.623, 7.662, 12.152], [1.85, 8.282, 11.231], [8.328, 9.396, 12.682], [8.286, 4.325, 12.864], [1.683, 9.349, 5.906], [9.189, 6.834, 9.6], [3.358, 4.165, 8.502], [4.925, 0.256, 5.663], [8.788, 8.189, 10.38], [9.61, 0.079, 6.09], [5.833, 0.377, 8.13], [3.073, 1.919, 11.474], [0.012, 7.313, 8.782], [5.95, 8.423, 5.334], [5.747, 9.278, 8.4], [7.975, 1.701, 9.94], [2.168, 3.181, 11.934], [7.364, 8.308, 6.178], [5.902, 1.364, 11.912], [2.105, 6.207, 7.749], [0.317, 4.879, 12.608], [8.967, 1.576, 5.912], [5.454, 3.054, 18.072], [4.511, 8.769, 7.455], [5.598, 8.862, 9.935], [7.072, 8.589, 7.761], [4.584, 9.181, 5.861], [8.391, 0.153, 10.199], [2.422, 0.441, 11.947], [1.116, 0.447, 8.211], [4.46, 1.999, 12.279], [8.209, 4.13, 6.602], [3.106, 8.949, 5.183], [8.977, 6.823, 13.133], [2.663, 5.91, 12.262], [6.404, 1.78, 10.416], [5.734, 10.255, 12.113], [8.014, 2.541, 6.834], [8.266, 6.064, 8.503], [7.801, 7.959, 13.255], [0.682, 6.831, 7.378], [0.907, 7.991, 6.299], [10.479, 9.975, 11.705], [5.588, 8.741, 11.545], [1.533, 2.036, 8.196], [8.998, 9.558, 11.217], [8.243, 2.182, 8.406], [1.526, 4.982, 10.133], [2.145, 10.183, 7.218], [6.48, 2.259, 6.426], [1.457, 9.844, 11.146], [10.131, 0.107, 7.648], [10.202, 5.732, 6.722], [6.934, 2.031, 12.944], [7.892, 6.78, 6.009], [8.597, 5.654, 6.953], [3.987, 2.076, 7.236], [8.492, 9.428, 5.771], [9.297, 5.714, 10.754], [1.663, 4.723, 11.739], [3.544, 6.588, 9.92], [8.809, 2.521, 11.085], [5.31, 1.259, 6.867], [0.48, 10.253, 5.212], [3.41, 1.939, 9.902], [3.064, 2.584, 8.434], [1.411, 10.34, 9.642], [4.182, 8.126, 12.048], [2.675, 5.5, 9.069], [3.066, 7.205, 11.363], [9.317, 5.457, 12.342], [8.965, 0.298, 18.154], [7.228, 0.243, 20.163], [1.961, 9.355, 22.003], [8.978, 8.332, 18.123], [7.221, 9.497, 18.575], [5.548, 8.344, 18.093], [8.959, 9.355, 22.002], [3.652, 9.521, 18.264], [1.97, 6.961, 19.689], [3.711, 9.028, 23.816], [3.718, 8.043, 19.787], [1.945, 5.557, 18.321], [0.181, 0.253, 20.168], [1.956, 1.382, 21.802], [0.31, 4.252, 18.371], [0.102, 5.461, 20.083], [3.747, 5.538, 20.16], [5.46, 4.103, 22.002], [7.233, 2.784, 19.871], [8.961, 4.106, 22.005], [5.45, 6.941, 19.654], [3.764, 9.816, 16.204], [3.71, 1.336, 23.756], [0.209, 6.588, 23.767], [3.712, 10.467, 22.285], [8.93, 3.076, 17.943], [7.21, 6.586, 23.762], [1.961, 4.106, 22.0], [0.186, 8.034, 19.994], [7.232, 8.016, 19.972], [3.723, 0.246, 20.039], [5.453, 1.65, 19.664], [0.213, 3.777, 23.815], [5.499, 5.546, 18.199], [5.46, 7.882, 23.392], [0.209, 10.469, 22.286], [7.173, 4.252, 18.466], [7.209, 3.777, 23.817], [0.17, 2.78, 19.824], [0.209, 9.03, 23.815], [8.958, 1.383, 21.805], [2.017, 3.066, 18.249], [3.722, 4.288, 18.51], [3.76, 2.787, 19.961], [2.59, 2.776, 15.188], [8.969, 1.671, 19.637], [8.971, 6.865, 19.671], [8.959, 7.883, 23.393], [8.961, 6.634, 21.808], [3.711, 6.586, 23.764], [5.459, 2.631, 23.391], [5.458, 1.382, 21.806], [0.21, 1.336, 23.758], [1.992, 1.65, 19.686], [7.208, 9.028, 23.816], [1.87, 8.349, 18.112], [5.458, 6.63, 21.808], [6.703, 4.373, 15.787], [8.96, 2.631, 23.391], [1.959, 7.884, 23.396], [8.906, 5.584, 18.029], [7.268, 5.462, 20.112], [0.21, 5.221, 22.293], [5.461, 9.353, 22.0], [3.711, 5.22, 22.291], [7.211, 1.335, 23.763], [0.208, 9.499, 18.581], [7.211, 5.218, 22.29], [1.959, 6.634, 21.811], [1.96, 2.631, 23.388], [7.211, 10.469, 22.289], [3.71, 3.777, 23.816], [0.838, 2.174, 14.258], [5.519, 8.909, 15.476], [5.227, 5.414, 14.331], [9.034, 2.388, 15.9], [5.948, 4.891, 15.068], [1.103, 4.173, 16.143], [3.354, 4.409, 16.414], [2.316, 3.815, 15.935], [8.279, 6.855, 16.321], [1.867, 0.313, 18.185], [5.59, 0.332, 18.146], [3.106, 10.436, 14.262], [7.296, 7.998, 14.762], [9.343, 1.993, 13.756], [4.291, 1.622, 16.411]]}, "structure_after_r2SCAN": {"cell_angstrom": [10.5, 10.5, 29.0], "elements": "Si O O O O Si Si O O O Si O Si O O Si Si O Si Si O O O O O O O Si O O Si O O O O O O O Si O Si Si O O Si O Si O O O O Si O O O O Si O O O Si O O Si O O Si O O Si Si Si O O O O Hf O O Hf Hf O O O O O Hf O O O O O Hf O O O Hf O O O O O O Hf O O Hf Hf Hf O O O O O Hf O O Hf Hf Hf O O Hf O O Hf O O O O Hf Hf O O Hf O Hf O Hf Hf O Hf Hf O Ag Ag O Ag C O O C Ag O O Ag O O Ag", "tags": "111110100100100011010101010011010011110010011010100100100001111001011011112111211211121112121122212211112122121221111112222221212122112222122222111111111111111", "positions_angstrom": [[8.486, 2.676, 12.674], [6.658, 7.675, 12.073], [1.882, 8.303, 11.219], [8.35, 9.414, 12.638], [8.323, 4.301, 12.836], [1.683, 9.349, 5.906], [9.19, 6.832, 9.602], [3.358, 4.165, 8.502], [4.925, 0.256, 5.663], [8.79, 8.196, 10.352], [9.61, 0.079, 6.09], [5.833, 0.377, 8.13], [3.113, 1.942, 11.462], [0.012, 7.313, 8.782], [5.95, 8.423, 5.334], [5.747, 9.278, 8.4], [7.994, 1.705, 9.941], [2.214, 3.21, 11.892], [7.364, 8.308, 6.178], [5.944, 1.375, 11.918], [2.105, 6.207, 7.749], [0.339, 4.893, 12.592], [8.967, 1.576, 5.912], [5.761, 3.521, 17.826], [4.511, 8.769, 7.455], [5.576, 8.864, 9.921], [7.072, 8.589, 7.761], [4.584, 9.181, 5.861], [8.399, 0.149, 10.153], [2.428, 0.485, 11.909], [1.116, 0.447, 8.211], [4.504, 2.025, 12.262], [8.209, 4.13, 6.602], [3.106, 8.949, 5.183], [8.98, 6.829, 13.099], [2.682, 5.924, 12.251], [6.432, 1.804, 10.418], [5.755, 10.269, 12.078], [8.014, 2.541, 6.834], [8.266, 6.064, 8.503], [7.814, 7.976, 13.19], [0.682, 6.831, 7.378], [0.907, 7.991, 6.299], [10.494, 9.986, 11.662], [5.595, 8.754, 11.533], [1.533, 2.036, 8.196], [9.016, 9.567, 11.178], [8.243, 2.182, 8.406], [1.52, 5.001, 10.125], [2.145, 10.183, 7.218], [6.48, 2.259, 6.426], [1.482, 9.862, 11.136], [10.131, 0.107, 7.648], [10.202, 5.732, 6.722], [7.02, 1.989, 12.942], [7.892, 6.78, 6.009], [8.597, 5.654, 6.953], [3.987, 2.076, 7.236], [8.492, 9.428, 5.771], [9.305, 5.71, 10.744], [1.686, 4.741, 11.733], [3.552, 6.587, 9.91], [8.862, 2.505, 11.066], [5.31, 1.259, 6.867], [0.48, 10.253, 5.212], [3.443, 1.937, 9.885], [3.064, 2.584, 8.434], [1.438, 10.32, 9.619], [4.208, 8.124, 12.043], [2.675, 5.5, 9.069], [3.089, 7.216, 11.358], [9.336, 5.455, 12.334], [9.254, 0.814, 17.872], [7.554, 0.742, 19.916], [2.268, 9.864, 21.766], [9.278, 8.831, 17.893], [7.507, 9.968, 18.353], [5.851, 8.812, 17.864], [9.267, 9.864, 21.764], [3.944, 10.0, 18.089], [2.27, 7.427, 19.449], [4.019, 9.538, 23.578], [4.022, 8.525, 19.561], [2.254, 6.035, 18.065], [0.455, 0.752, 19.915], [2.264, 1.891, 21.564], [0.601, 4.724, 18.147], [0.432, 5.974, 19.851], [4.051, 6.026, 19.904], [5.767, 4.612, 21.764], [7.519, 3.279, 19.664], [9.268, 4.616, 21.768], [5.755, 7.404, 19.411], [4.011, 10.309, 16.041], [4.017, 1.845, 23.518], [0.516, 7.097, 23.529], [4.019, 10.977, 22.048], [9.235, 3.554, 17.767], [7.518, 7.096, 23.524], [2.269, 4.616, 21.763], [0.491, 8.535, 19.765], [7.533, 8.509, 19.742], [4.029, 0.746, 19.814], [5.751, 2.141, 19.431], [0.52, 4.286, 23.577], [5.802, 6.016, 17.943], [5.767, 8.391, 23.154], [0.517, 10.979, 22.049], [7.487, 4.715, 18.242], [7.516, 4.286, 23.579], [0.478, 3.281, 19.621], [0.517, 9.539, 23.577], [9.265, 1.892, 21.567], [2.31, 3.535, 18.013], [4.014, 4.767, 18.254], [4.063, 3.287, 19.709], [2.745, 3.152, 14.976], [9.272, 2.18, 19.424], [9.282, 7.363, 19.455], [9.267, 8.392, 23.155], [9.269, 7.143, 21.57], [4.019, 7.096, 23.526], [5.767, 3.14, 23.154], [5.765, 1.891, 21.568], [0.517, 1.846, 23.52], [2.287, 2.146, 19.455], [7.516, 9.537, 23.578], [2.168, 8.82, 17.885], [5.765, 7.139, 21.57], [7.214, 4.589, 15.662], [9.268, 3.14, 23.153], [2.267, 8.393, 23.158], [9.253, 6.053, 17.837], [7.569, 5.967, 19.865], [0.518, 5.731, 22.055], [5.768, 9.862, 21.762], [4.018, 5.729, 22.053], [7.518, 1.844, 23.525], [0.52, 9.971, 18.351], [7.518, 5.728, 22.052], [2.266, 7.143, 21.573], [2.268, 3.14, 23.15], [7.519, 10.978, 22.051], [4.017, 4.286, 23.578], [0.917, 2.421, 14.321], [5.61, 9.186, 15.296], [5.698, 5.329, 14.064], [9.174, 2.037, 15.929], [6.436, 4.968, 14.87], [1.323, 4.598, 15.934], [3.588, 4.798, 16.135], [2.526, 4.218, 15.704], [8.46, 7.235, 16.217], [2.167, 0.793, 17.968], [5.886, 0.804, 17.921], [2.969, 10.771, 14.28], [7.273, 8.06, 14.67], [9.481, 2.002, 13.704], [4.608, 2.12, 16.177]]}, "run_times": ["melt and quench of 2 cells with the learned potential PET-MAD, 64 runs (159 atoms): 2,135 to 7,452 s each on 4 vCPUs (AMD EPYC, Intel Xeon).", "r²SCAN relaxation, 126 runs (159 atoms): 114 to 886 s each on 16 vCPUs (AMD EPYC, Intel Xeon).", "HSE06 single point, 4 runs (159 atoms): 567 to 666 s each on 16 vCPUs (AMD EPYC, Intel Xeon)."]}